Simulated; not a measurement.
{"property": "migration barrier of a dopant or an impurity", "host": "YF3", "host_structure": "orthorhombic", "guest": "K", "defect": "interstitial K", "charge": 1, "unpaired_electrons": 0, "choice_of_charge": "Only this charge was tried. It needn't be the stable one at a given Fermi level.", "definition": "The highest point of the lowest path that was found on which the guest can travel without end in at least one direction, counted from the defect's lowest form (a form is a relaxed local minimum), at a fixed charge and spin. As for diffusion in equilibrium, the path needn't pass through that form, though a guest that starts there has to get out of it first. The guest may take a host atom's site while that atom stays beside it (within 3.3 Å for the lowest form, unless the path has a lower one, and about 4.6 Å on the way, or 0.3 Å more in the larger cell). It leaves out the energy to form the defect, and any trapping at others.", "method": "Plane-wave PAW DFT in our DFT code, on the host's r²SCAN lattice, with the supercell fixed and all atoms free. Forms were relaxed from many starts and joined by climbing-image elastic bands, in r²SCAN at 420 eV, in 64 sites with one mean-value k-point. The search then went on from its low forms and hops in 256 sites with the Γ point. In all it took 82 relaxations and 38 bands in r²SCAN. r²SCAN's barrier is from single points on the deciding structures, at 520 eV with one mean-value k-point. HSE06's adds to each of those the change from r²SCAN to HSE06 in the 64-site cell, where both relaxed the forms and the bands. HSE06 had no search of its own. The barrier has no spin polarisation. Single points at 420 eV, with the searches' k-points, then tested the lowest form and the highest saddle against r²SCAN's triplet and, if that lay under 2.5 eV above, against a start with opposite spins. Warnings about magnetism can come from those. A charged cell has a uniform background, and no correction, which would nearly cancel in a barrier. There is no zero-point, thermal, spin–orbit or added dispersion term.", "known_errors": "Against measured barriers of interstitials, r²SCAN missed 13 in covalent semiconductors, mostly silicon, by 0.11 eV on average (at worst 0.75 too low); 5 of H, Li and He in TiO₂, SnO₂ and In₂O₃ by 0.42 eV on average (at worst 1.15 too low); and 10 loosely measured ones, most in nitrides, by 0.43 eV on average (at worst 1.15 too low). HSE06 did about as well. None was of a halogen or in HfO₂, ZrO₂ or Al₂O₃, and a measured barrier can include trapping or be along a harder direction. The search can miss a lower form or path. A second one, with other random starts and twice the effort, moved 3 of 97 barriers by over 0.1 eV. VASP, on the same structures, came within 0.02 eV of 18 r²SCAN barriers of closed-shell defects in hosts with a gap, on average, and 0.11 at worst.", "migration_barrier_eV": {"r2SCAN": 0.54, "HSE06": 0.53}, "r2SCAN_barrier_is_for_travel": "along [0 1 0]", "directions": {"about": "These are r²SCAN's as relaxed, and those by extent count from form A. Directions and planes are in the conventional cell, and stand for their equivalents, which together may span more dimensions than one path does. All but the lowest had a lighter search, and so are upper bounds.", "r2SCAN_barriers_by_extent_of_travel_eV": {"along [0 1 0]": 0.54, "in all three dimensions": 1.4}}, "path": {"about": "Structures and energies here are r²SCAN's as relaxed, before the final single points, and energies count from form A. A letter stands for all of a form's copies by symmetry, and a hop may be taken either way. Up to five of the lowest forms are listed, with those on the path. Other atoms than those named may lie well off their sites.", "forms": {"A": {"r2SCAN_energy_eV": 0.0, "is": "K between the sites. Nearest to the guest are 6 F at 2.22 to 2.56 Å."}, "B": {"r2SCAN_energy_eV": 0.56, "is": "K between the sites, with a displaced Y atom 2.7 Å from it. Nearest to the guest are 8 F at 2.25 to 2.66 Å and 1 Y at 2.72 Å."}, "C": {"r2SCAN_energy_eV": 0.96, "is": "K on a site of Y, with a displaced Y atom 2.9 Å from it. Nearest to the guest are 9 F at 2.37 to 2.70 Å and 1 Y at 2.92 Å."}}, "hops": [{"hop": 1, "between": ["A", "A"], "largest_moves": "K by 2.3 Å", "r2SCAN_energies_along_it_eV": [0.0, 0.13, 0.44, 0.54, 0.44, 0.13, 0.0], "is_the_highest": true}, {"hop": 2, "between": ["A", "A"], "largest_moves": "K by 1.6 Å", "r2SCAN_energies_along_it_eV": [0.0, 0.18, 0.29, 0.18, 0.0]}], "a_sequence_of_hops_that_repeats": [1, 2], "at_the_highest_saddle": "Nearest to the guest are 3 F at 2.15 to 2.30 Å and 4 F at 2.56 to 2.61 Å."}, "r2SCAN_as_relaxed_by_sites_in_the_supercell_eV": {"64": 0.57, "256": 0.54, "64, for the larger cell's form and saddle": 0.57}, "structures": {"about": "The cells are the host's r²SCAN ones. The atoms are those within 4.5 Å of the guest, in Å from it, as r²SCAN relaxed them. The saddle needn't lie beside the lowest form.", "space_group": "Pnma (62)", "conventional_cell_ang": [[6.374, 0.0, 0.0], [0.0, 6.862, 0.0], [0.0, 0.0, 4.377]], "supercell_ang": [[12.748, 0.0, -8.754], [-12.748, 0.0, -8.754], [0.0, 13.723, 8.754]], "lowest_form": ["K 0.00 0.00 0.00", "F -1.01 -1.48 -1.30", "F 2.19 0.35 0.39", "F -1.82 0.26 1.41", "F 0.68 0.97 -2.04", "F -0.16 2.37 0.05", "F 0.58 0.92 2.32", "F -2.43 0.97 -0.94", "F 1.67 -2.22 0.30", "F -1.12 -2.22 1.33", "Y 0.88 -1.37 2.32", "Y -2.81 -1.23 -0.02", "Y 2.09 2.38 -0.69", "Y 0.39 -1.23 -3.04", "Y -1.27 2.32 2.15", "F 2.55 -1.12 -2.15", "Y -1.22 2.30 -2.38", "F -1.42 0.16 -3.23", "Y 3.71 -1.12 -0.17", "F 0.69 -3.29 -2.05", "F 3.00 -1.21 2.27", "F -0.61 -1.14 3.83", "F 2.99 2.43 1.46", "F 0.68 3.55 -2.06", "F 3.97 1.05 -0.98", "F 0.75 -3.52 2.32", "F 0.67 3.55 2.34", "F -2.55 -3.38 -0.81", "F -2.49 3.54 -0.90", "F -3.70 -1.18 -2.14", "F -3.47 2.34 1.48", "F -1.45 -2.58 -3.35"], "highest_saddle": ["K 0.00 0.00 0.00", "F 1.70 0.00 -1.32", "F -1.71 1.35 0.73", "F -1.71 -1.35 0.73", "F 1.65 1.24 1.50", "F 1.65 -1.24 1.50", "F -0.26 1.98 -1.68", "F -0.26 -1.98 -1.68", "Y -0.60 0.00 2.68", "F -2.11 0.00 -1.80", "Y 0.01 0.00 -2.92", "Y 3.17 0.00 0.24", "Y -3.42 0.00 0.10", "F 0.53 3.40 0.28", "F 0.53 -3.40 0.28", "F -0.35 2.20 2.64", "F -0.35 -2.20 2.64", "F 2.88 2.18 -0.63", "F 2.88 -2.18 -0.63", "F -2.71 0.00 2.61", "Y -1.66 3.43 -0.37", "Y -1.66 -3.43 -0.37", "F 1.78 1.43 -3.16", "F 1.78 -1.43 -3.16", "F 0.95 0.00 4.09", "F -3.55 2.16 -0.68", "F -3.55 -2.16 -0.68", "Y 1.57 3.42 -2.06", "Y 1.57 -3.42 -2.06", "Y 1.56 3.41 2.32", "Y 1.56 -3.41 2.32", "F -1.42 1.29 -4.02", "F -1.42 -1.29 -4.02"]}, "warnings_in_any_run_including_those_set_aside": {"cutoff_below_recommended": "The cutoff of 420 eV is below the recommended 500 eV."}, "run_times": ["a first look at one charge, with several r²SCAN relaxations side by side, in our DFT code (65 atoms): 98 s on 16 vCPUs (AMD EPYC).", "a stretch of the search, which is many r²SCAN relaxations and elastic bands, in our DFT code, 2 runs (65 to 257 atoms): 2,002 to 3,195 s each on 16 vCPUs (AMD EPYC).", "r²SCAN single point, in our DFT code, 2 runs (65 atoms): 16 s each on 16 vCPUs (AMD EPYC).", "r²SCAN single point, at the higher cutoff and on the finer mesh, in our DFT code, 2 runs (257 atoms): 58 to 67 s each on 16 vCPUs (AMD EPYC).", "relaxations in r²SCAN and then in HSE06, in our DFT code (65 atoms): 52 s on 16 vCPUs (AMD EPYC).", "elastic bands in r²SCAN and then in HSE06, with their ends' relaxations, in our DFT code (65 atoms): 240 s on 16 vCPUs (AMD EPYC).", "HSE06 single point, in our DFT code (65 atoms): 35 s on 16 vCPUs (AMD EPYC).", "r²SCAN single points that test a closed shell against spin-polarised states, in our DFT code, 3 runs (65 to 257 atoms): 40 to 212 s each on 16 vCPUs (AMD EPYC)."]}